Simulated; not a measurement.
{"formula": "Nb2PdSe6", "space_group": "C2/m", "property": "surface energy and work function", "of": {"face": "(4 0 -1)", "termination": "Se, with Se at 0.48 Å, Nb at 1.47 Å, Se at 2.14 Å and Pd at 2.80 Å beneath it as cut"}, "method": {"name": "r²SCAN+rVV10 on a slab", "program": "dft", "known_error": "In our r²SCAN tests, work functions were 0.2 eV too low on average and up to 0.7 (37 faces of 16 crystals), and five elements' mean surface energies within 21% of measurement; compounds' are untested."}, "notes": ["The surface stress is rough: in our test on one face of a metal, it went from 0.8 to 1.9 N/m with the mesh and the thickness.", "Layers, chains or molecules can stay where the learned potential left them, with forces under the limit, so the outer atoms' moves are unsure.", "The cut isn't flat, but goes round some atoms.", "The cut breaks 3.1 Nb–Se (2.74 Å) bonds per nm², besides 3.1 Se–Se (3.22 Å) contacts, for the two new faces together.", "The slab is bare and stoichiometric. A learned potential (PET-OMat) chose its cut and starting positions, from which r²SCAN+rVV10 relaxed it. A reconstruction may have been missed, and no other thickness was tried."], "values": {"surface_energy_J_per_m2": 0.32, "work_function_eV": 5.45, "tensile_surface_stress_averaged_over_directions_N_per_m": 0.5, "outer_atoms_move_out_from_slab_middle_A": {"Se": -0.76}}, "structure": {"cell": {"a": 12.599, "b": 3.386, "c": 10.472, "beta": 116.52}, "sites": [["Pd", "2a", 0, 0, 0], ["Nb", "4i", 0.3207, 0, 0.7111], ["Se", "4i", 0.0064, 0, 0.2382], ["Se", "4i", 0.2173, 0, 0.1249], ["Se", "4i", 0.3401, 0, 0.4604]], "relaxed_in": "r²SCAN+rVV10", "starting_structure": "a calculated one, made by putting other elements into a structure from the Materials Project or the Crystallography Open Database and relaxing it with the learned potential PET-OMat", "slab": {"atoms": 36, "thickness_A": 12.4, "surface_cell": {"a": 3.39, "b": 19.06, "gamma": 84.9}}}, "ground_state": {"method": "r²SCAN+rVV10", "program": "dft", "energy_above_hull_meV_per_atom": 0, "magnetic_order": "none"}, "run_times": {"this_property": ["The learned potential PET-OMat, first guess at the structure, which DFT may not use (9 atoms): 10 s on 4 vCPUs (Intel Xeon).", "The learned potential PET-OMat, screening and relaxations of candidate slabs, 3 runs (at most 112 atoms): from 37 s (1 face) to 5.0 min (15 faces) on 16 vCPUs (AMD EPYC), summing to 6.7 min.", "r²SCAN+rVV10 relaxation in a fixed cell (27 atoms, 44 k-points, cell with vacuum, 4 steps): 73 s on 16 vCPUs (AMD EPYC).", "r²SCAN+rVV10 single point, 2 runs: 3.2 min (9 atoms, 1,056 k-points) and 3.2 min (27 atoms, 96 k-points, cell with vacuum) on 4 vCPUs (Intel Xeon).", "r²SCAN+rVV10 relaxation in a fixed cell, 2 runs (cell with vacuum): 71 s (36 atoms, 22 k-points, 8 steps) and 72 s (27 atoms, 33 k-points, 6 steps) on 16 vCPUs.", "r²SCAN+rVV10 single point, 4 runs: from 19 s (9 atoms, 1,120 k-points) to 1.9 min (36 atoms, 48 k-points, cell with vacuum) on 16 vCPUs, summing to 4.2 min.", "Together these used 4.3 vCPU-hours.", "These runs were for 3 cuts of its faces together."]}}